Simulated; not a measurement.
{"property": "binding of a point defect to a dislocation", "host": "C", "host_structure": "diamond-cubic", "dislocation": "perfect 60° dislocation", "burgers_vector": "1/2⟨110⟩, 2.52 Å long", "line": "⟨110⟩", "glide_plane": "{111}", "form": "glide set, with a 5/7 ring and its core atoms paired along the line (rings as seen along the line)", "defect": "Ni in place of C", "series": ["Substitutes for C, and its vacancy, at the perfect 60° dislocation (glide set) in diamond, by defect", "Ni in place of C at the dislocations of diamond, by dislocation", "Substitutional Ni at the perfect 60° dislocation (glide set) in diamond-cubic elements, by host"], "definition": "The defect's energy in the perfect crystal less that at its best place found at the core, each over the same cell without it, so that a positive value means attraction. The defect is defined by the atoms added and removed, and may take any shape. The main value has the Fermi level at the middle of each method's own gap, and on each side the charge that HSE06 makes stable there, among those found. The cores' own bands keep their filling.", "cell": "A periodic cell of 576 atoms, 10.1 Å long along the line, has two straight dislocations of opposite sign. Each lies 12 Å from the nearest other, and the cell was strained to cancel its mean stress, except along the line. They were begun undissociated, and the cell is too small for widely split partials. One dislocation takes the defect.", "method": "Plane-wave PAW DFT in our DFT code, at 0 K, with no vibrations or spin–orbit coupling. Every run has a cutoff of 330 eV (the middle of its fade, and below the program's default for many elements) and Gaussian smearing of 0.01 eV. r²SCAN relaxed the structures, at its own lattice. The values in HSE06 and a dielectric-dependent r²SCAN hybrid (17.3% exact exchange, which is 1/ε∞ in r²SCAN) are single points on those. Each supercell's energy follows our DFT code's search for lower electronic states, magnetic ones included. The reference is a perfect supercell of 576 atoms with the same length along the line. Forces are under 0.02 eV/Å, at the k-point (¼, ¼, ¼). Charged cells have Kumagai and Oba's correction, with r²SCAN's static permittivity (a mean of 5.8), and the two cells are aligned by the potential at the atoms farthest from the cores. A charge counts only where our own test finds its carriers bound to the defect, and not spread through the cell or along a core. A carrier that only a hybrid's own relaxation would trap is missed.", "search": "At the core the learned potential PET-OMat made 79 relaxations, from unlike sites and from random leaps. At each charge of the main search another learned potential relaxed 59 starts. DFT relaxed 16 structures: the lowest of those and some sites picked for their strain or bonding, and at other charges its own lowest. The perfect crystal was searched likewise, with 7 in DFT.", "known_errors": "This kind of calculation missed its small check against measurements. In Si, r²SCAN binds neutral O 44% and neutral B 90% more strongly than measured, and neutral Au 53% more weakly, though measurements average over sites. A weaker check of sites, mostly against images of nitride alloys, passed with 9 of 10: in eight cases in GaN, AlN and diamond (four from one experiment) r²SCAN puts the solute on the observed side of the core, as its size alone would, and in GaN it picks the dislocation that gathers more Al, but not the one that gathers more Mg. Binding energies in other hosts, and the charge levels, are unchecked. In 15 repeats, a cell with 1.8 times the atoms changed r²SCAN's binding by 0.025 eV (3%) on average, and by up to 0.08 eV (20%) for a charged dopant in GaAs. In 5, a longer line changed it by 0.016 eV (1%) on average. In 29 random cases, two searches from different seeds, one twice as wide and neither with exchanges of atoms, gave main values within 0.05 eV in 25. For a vacancy and an interstitial in SiC they differed by 0.6 and 0.7 eV (19 and 66%). In 6 cases the energy at some charge differed by over 0.1 eV, so the other charges and the levels are less sure. On 67 bindings in 14 semiconductors, r²SCAN in VASP differed by 0.024 eV (2%) on average, and at most by 0.18 eV (43%), for Cu in InP. That leaves out five in which VASP ended in another spin state, and those in which it gave no value. In 58 tests of r²SCAN, PBEsol and RPBE on small cells, these settings gave forces within 0.5% of those at 600 eV with the default cores.", "charge": {"at_the_core": -1, "in_the_perfect_crystal": -1}, "binding_energy_eV": {"r²SCAN": 5.7, "HSE06": 5.44, "dielectric-dependent r²SCAN hybrid": 5.59}, "agreement": "All find attraction. They span 0.26 eV, or 5% of their mean size.", "by_charge": {"+2": {"r²SCAN at the core": "not calculated", "r²SCAN in the perfect crystal": "4 C at 1.76 Å, 0.0 μB"}, "+1": {"r²SCAN at the core": "4 C at 1.81–1.92 Å, 1.0 μB", "r²SCAN in the perfect crystal": "4 C at 1.75–1.78 Å, 1.0 μB", "binding_eV": {"r²SCAN": 4.29, "HSE06": 4.28}}, "0": {"r²SCAN at the core": "4 C at 1.82–1.95 Å, 0.0 μB", "r²SCAN in the perfect crystal": "4 C at 1.76–1.77 Å, 2.0 μB", "binding_eV": {"r²SCAN": 5.27, "HSE06": 5.32}}, "−1": {"r²SCAN at the core": "5 C at 1.82–1.97 Å, 1.0 μB", "r²SCAN in the perfect crystal": "4 C at 1.76–1.77 Å, 3.0 μB", "binding_eV": {"r²SCAN": 5.7, "HSE06": 5.44}}, "−2": {"r²SCAN at the core": "5 C at 1.82–1.98 Å, 0.0 μB", "r²SCAN in the perfect crystal": "4 C at 1.76–1.77 Å, 2.0 μB", "binding_eV": {"r²SCAN": 6.9, "HSE06": 6.53}}, "−3": {"r²SCAN at the core": "5 C at 1.84–1.96 Å, 1.0 μB, but not stable while the clean core is neutral, so the core itself may hold these carriers", "r²SCAN in the perfect crystal": "not calculated"}}, "charge_levels": {"about": "Transitions between the charges that count, in eV above the perfect crystal's valence edge, so with no shallow, hydrogen-like ones. HSE06 has only the charges that r²SCAN makes stable, or nearly so, in or near its gap, at the core or in the crystal. The core's are given only within the window in which the clean core stays neutral, as judged by the clean array's bands and by opening a bond to trap two carriers. Here it's narrowed by a deeper trap, which separate runs found by relaxing a guest's charged form without the guest.", "r²SCAN": {"crystal's_gap": 4.38, "in_the_perfect_crystal": {"+2/+1": 0.06, "+1/0": 1.11, "0/−1": 2.28, "−1/−2": 4.24}, "window": [0.06, 3.38], "at_the_core": {"+1/0": 0.13, "0/−1": 1.84, "−1/−2": 3.05}, "binding_eV_with_the_Fermi_level_at_the_window's_ends": [4.29, 6.04]}, "HSE06": {"crystal's_gap": 5.29, "in_the_perfect_crystal": {"+2/+1": 0.22, "+1/0": 1.37, "0/−1": 2.6, "−1/−2": 4.7}, "window": [0.05, 4.2], "at_the_core": {"+1/0": 0.34, "0/−1": 2.47, "−1/−2": 3.62}, "binding_eV_with_the_Fermi_level_at_the_window's_ends": [4.12, 6.02]}}, "by_place": {"about": "r²SCAN's binding at each unlike place that it relaxed, with the charge 0 there and in the perfect crystal.", "columns": ["x from the core's middle (Å)", "y", "the clean site's volume (% over the crystal's)", "nearest atoms", "binding (eV)"], "rows": [[-0.3, -1.5, 23.7, "4 C at 1.82–1.95 Å, with 0 μB, for 2 in the crystal", 5.27], [-0.3, -1.5, 22.0, "4 C at 1.82–1.94 Å, with 0 μB, for 2 in the crystal", 5.19], [1.0, -1.1, 16.9, "4 C at 1.80–1.87 Å, with 0 μB, for 2 in the crystal", 4.84], [-1.2, 2.8, -11.4, "6 C at 1.72–2.12 Å, with 0 μB, for 2 in the crystal", 1.4], [-5.1, 7.0, -0.2, "4 C at 1.75–1.77 Å", 0.12, "between the dislocations"]]}, "structures_in_r²SCAN": {"about": "Of the main states. Atoms are given in Å from the guest, with z along the line, and at the core y normal to {111}. The crystal's nearest neighbours are 1.54 Å apart. A Löwdin charge depends on its basis, and suits only a comparison of the two places.", "clean_core": {"period_ang": 5.03, "in_5.03_ang_of_line": {"rings_of_3_4_5_or_7_atoms": {"5": 5, "7": 6}, "atoms_without_their_four_usual_neighbours": {}}, "shortest_and_longest_bonds_ang": {"C–C": [1.45, 1.84]}, "least_and_greatest_bond_angle_deg": [93, 139]}, "at_the_core": {"ang_from_the_core's_middle": 1.5, "side": "away from the extra half-plane (stretched)", "clean_site's_Voronoi_volume_percent_over_the_crystal's": 22.0, "clean_site's_neighbours": {"C": 4}, "electron's_potential_energy_at_the_clean_site_over_the_far_atoms'_eV": -0.62, "nearest_atoms": "5 C at 1.82–1.97 Å", "ang_off_its_site": 0.38, "host_atoms_that_moved_over_0.3_bonds": 1, "Lowdin_charge_e": 1.01, "moment_added_to_the_cell_muB": 1.0, "guest's_Hirshfeld_moment_muB": 0.04, "charge_correction_eV": 0.2, "atoms": ["Ni 0.00 0.00 0.00", "C -1.28 0.27 -1.26", "C -1.15 0.27 1.41", "C 1.81 0.29 0.43", "C 0.01 1.92 -0.42", "C -0.12 -1.95 0.23", "C -0.29 -0.26 -2.32", "C 2.33 -0.33 -0.87", "C -1.38 1.78 -1.19", "C -1.44 1.78 1.31", "C -0.17 2.46 0.99", "C 1.59 0.25 -2.13", "C 0.63 -2.43 -1.00", "C -0.22 -0.26 2.68"]}, "in_the_perfect_crystal": {"nearest_atoms": "4 C at 1.76–1.77 Å", "ang_off_its_site": 0.0, "host_atoms_that_moved_over_0.3_bonds": 0, "Lowdin_charge_e": 1.03, "moment_added_to_the_cell_muB": 3.0, "guest's_Hirshfeld_moment_muB": 1.34, "charge_correction_eV": 0.2, "atoms": ["Ni 0.00 0.00 0.00", "C 0.84 -0.59 -1.44", "C 0.84 -0.59 1.44", "C 0.00 1.77 0.00", "C -1.66 -0.59 0.00", "C 0.02 -0.01 2.55", "C 0.02 -0.01 -2.55", "C -2.22 -0.01 1.26", "C -0.73 2.10 1.26", "C -2.22 -0.01 -1.26", "C -0.73 2.10 -1.26", "C 1.46 2.10 0.00", "C -1.49 -2.08 0.00", "C 2.21 -0.01 -1.29", "C 2.21 -0.01 1.29", "C 0.75 -2.08 -1.29", "C 0.75 -2.08 1.29"]}}, "run_times": ["r²SCAN relaxation of the host alone in the dipole's cell, with a search for lower electronic states, in our DFT code (576 atoms): 324 s on 8 vCPUs (AMD EPYC).", "a search of a defect's sites and shapes, with the learned potential PET-OMat, 2 runs (576 atoms): 293 to 613 s each on 16 vCPUs (AMD EPYC, Intel Xeon).", "r²SCAN relaxation of the defect in the dipole's cell, with a search for lower electronic states, in our DFT code, 16 runs (576 atoms): 25 to 46 s each on one H100.", "relaxations with a learned potential, and not DFT, 11 runs (576 atoms): 6 to 21 s each on one shared H100.", "r²SCAN relaxation of the host after the guest has left, in the dipole's cell, with a search for lower electronic states, in our DFT code, 3 runs (576 atoms): 16 to 22 s each on one H100.", "HSE06 single point of the defect in the dipole's cell, with a search for lower electronic states, in our DFT code, 5 runs (576 atoms): 30 to 65 s each on one H100.", "HSE06 single point of the host alone in the dipole's cell, with a search for lower electronic states, in our DFT code (576 atoms): 25 s on one H200.", "r²SCAN relaxation of carriers that the clean core traps, in the dipole's cell, with a search for lower electronic states, in our DFT code, 2 runs (576 atoms): 323 to 1,879 s each on 8 vCPUs (AMD EPYC).", "dielectric-dependent r²SCAN hybrid single point of the defect in the dipole's cell, with a search for lower electronic states, in our DFT code (576 atoms): 57 s on one H100.", "dielectric-dependent r²SCAN hybrid single point of the host alone in the dipole's cell, with a search for lower electronic states, in our DFT code (576 atoms): 32 s on one H200.", "r²SCAN relaxation of the host alone in the perfect supercell, with a search for lower electronic states, in our DFT code (576 atoms): 261 s on 8 vCPUs (AMD EPYC).", "r²SCAN relaxation of the defect in the perfect supercell, with a search for lower electronic states, in our DFT code, 7 runs (576 atoms): 22 to 50 s each on one H100.", "HSE06 single point of the defect in the perfect supercell, with a search for lower electronic states, in our DFT code, 5 runs (576 atoms): 31 to 91 s each on one H100.", "HSE06 single point of the host alone in the perfect supercell, with a search for lower electronic states, in our DFT code (576 atoms): 25 s on one H200.", "dielectric-dependent r²SCAN hybrid single point of the defect in the perfect supercell, with a search for lower electronic states, in our DFT code (576 atoms): 45 s on one H100.", "dielectric-dependent r²SCAN hybrid single point of the host alone in the perfect supercell, with a search for lower electronic states, in our DFT code (576 atoms): 42 s on one H200."]}